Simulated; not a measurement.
{"series": "Core levels of the products of the adsorption of aldehydes and ketones on amorphous SiO₂ with 4.1 Si–CH₃ per nm²", "what_changes": "the groups on the carbonyl", "about": "These values are gathered from the members' own records, and the series may have further members that aren't given here. A pair of members is compared in the methods that have both. The methods disagree on it if two put it in opposite orders, each by more than any stated margin, and it's otherwise too close to tell if one is within that margin. Signs are counted likewise. A percentage is null where the mean size is within the margin. Agreement between methods doesn't show that they're right.", "quantities": [{"quantity": "O 1s binding energy from the clean face's vacuum level, in eV", "methods_and_checks": ["Plane-wave PAW DFT in VASP 6.6.1, as the difference of total energies with and without a core hole, corrected on a surface for the hole's periodic images. Each functional takes the same structure, which r²SCAN+rVV10 in our DFT code relaxed, mostly from a learned potential's proposal. Each element's binding energies are tied to one measured line, so the functionals' agreement on their size shows little, and it's their changes between members that test them. The runs have a frozen core, and on our test molecules r²SCAN's 2p shifts of Al, Si, P and S were on average 6 to 7% larger than all-electron PySCF's, by up to 0.6 eV, and some metals' were off by as large a share or more. A small shift whose initial- and final-state parts nearly cancel can be off by a larger one. A member with unlike atoms of an element gives the sort that its note names. Unless the quantity names an element, that atom can be of another element from one member to the next, as the one that binds comes first. Outside metals each face has its own zero, its vacuum level, so a change of binding energy between faces includes that of their potentials, and spectra wouldn't show it as it stands. Members can differ in their site and coverage, and their own records have the known errors."], "members": [{"member": "MeCHO", "note": "1s of O in C2H4O, bonded to C, and to Si of the surface; its sort is unchecked against measurements", "r²SCAN": 536.8, "HSE06": 536.77, "PBEsol": 536.87}, {"member": "acetone", "note": "1s of O in C3H6O, bonded to C, and to Si of the surface; its sort is unchecked against measurements", "r²SCAN": 537.0, "HSE06": 536.97, "PBEsol": 537.05}, {"member": "butanal", "note": "1s of O in C4H8O, bonded to C, and to Si of the surface; its sort is unchecked against measurements", "r²SCAN": 536.73, "HSE06": 536.7, "PBEsol": 536.8}, {"member": "benzaldehyde", "note": "1s of O in C7H6O, bonded to C, and to Si of the surface; its sort is unchecked against measurements", "r²SCAN": 536.82, "HSE06": 536.79, "PBEsol": 536.89}], "agreement": {"margin": 0.1, "all methods": {"on_each_member's_sign": {"agree": 4, "disagree": 0}, "on_each_pair's_order": {"agree": 3, "disagree": 0, "too_close_to_tell": 3}}, "HSE06 against r²SCAN": {"on_each_member's_sign": {"agree": 4, "disagree": 0}, "on_each_pair's_order": {"agree": 3, "disagree": 0, "too_close_to_tell": 3}, "mean_difference": -0.03, "mean_absolute_difference_as_percent_of_the_mean_size": 0.0, "mean_absolute_difference_in_changes_between_members_as_percent_of_their_mean_size": 0.0}, "PBEsol against r²SCAN": {"on_each_member's_sign": {"agree": 4, "disagree": 0}, "on_each_pair's_order": {"agree": 3, "disagree": 0, "too_close_to_tell": 3}, "mean_difference": 0.065, "mean_absolute_difference_as_percent_of_the_mean_size": 0.0, "mean_absolute_difference_in_changes_between_members_as_percent_of_their_mean_size": 7.2}}}, {"quantity": "shift of the named atom's line from the free molecule's, in eV", "methods_and_checks": ["Plane-wave PAW DFT in VASP 6.6.1, as the difference of total energies with and without a core hole, corrected on a surface for the hole's periodic images. Each functional takes the same structure, which r²SCAN+rVV10 in our DFT code relaxed, mostly from a learned potential's proposal. Each element's binding energies are tied to one measured line, so the functionals' agreement on their size shows little, and it's their changes between members that test them. The runs have a frozen core, and on our test molecules r²SCAN's 2p shifts of Al, Si, P and S were on average 6 to 7% larger than all-electron PySCF's, by up to 0.6 eV, and some metals' were off by as large a share or more. A small shift whose initial- and final-state parts nearly cancel can be off by a larger one. A member with unlike atoms of an element gives the sort that its note names. Unless the quantity names an element, that atom can be of another element from one member to the next, as the one that binds comes first. Outside metals each face has its own zero, its vacuum level, so a change of binding energy between faces includes that of their potentials, and spectra wouldn't show it as it stands. Members can differ in their site and coverage, and their own records have the known errors."], "members": [{"member": "MeCHO", "note": "1s of O in C2H4O, bonded to C, and to Si of the surface; counted from free MeCHO's O bonded to C; its sort is unchecked against measurements", "r²SCAN": -1.65, "HSE06": -1.69, "PBEsol": -1.69}, {"member": "acetone", "note": "1s of O in C3H6O, bonded to C, and to Si of the surface; counted from free acetone's O bonded to C; its sort is unchecked against measurements", "r²SCAN": -0.78, "HSE06": -0.82, "PBEsol": -0.84}, {"member": "butanal", "note": "1s of O in C4H8O, bonded to C, and to Si of the surface; counted from free butanal's O bonded to C; its sort is unchecked against measurements", "r²SCAN": -1.47, "HSE06": -1.51, "PBEsol": -1.49}, {"member": "benzaldehyde", "note": "1s of O in C7H6O, bonded to C, and to Si of the surface; counted from free benzaldehyde's O bonded to C; its sort is unchecked against measurements", "r²SCAN": -0.58, "HSE06": -0.61, "PBEsol": -0.61}], "agreement": {"margin": 0.1, "all methods": {"on_each_member's_sign": {"agree": 4, "disagree": 0}, "on_each_pair's_order": {"agree": 6, "disagree": 0}}, "HSE06 against r²SCAN": {"on_each_member's_sign": {"agree": 4, "disagree": 0}, "on_each_pair's_order": {"agree": 6, "disagree": 0}, "mean_difference": -0.0375, "mean_absolute_difference_as_percent_of_the_mean_size": 3.3, "mean_absolute_difference_in_changes_between_members_as_percent_of_their_mean_size": 0.8}, "PBEsol against r²SCAN": {"on_each_member's_sign": {"agree": 4, "disagree": 0}, "on_each_pair's_order": {"agree": 6, "disagree": 0}, "mean_difference": -0.0375, "mean_absolute_difference_as_percent_of_the_mean_size": 3.3, "mean_absolute_difference_in_changes_between_members_as_percent_of_their_mean_size": 3.3}}}, {"quantity": "C 1s binding energy from the clean face's vacuum level, in eV", "methods_and_checks": ["Plane-wave PAW DFT in VASP 6.6.1, as the difference of total energies with and without a core hole, corrected on a surface for the hole's periodic images. Each functional takes the same structure, which r²SCAN+rVV10 in our DFT code relaxed, mostly from a learned potential's proposal. Each element's binding energies are tied to one measured line, so the functionals' agreement on their size shows little, and it's their changes between members that test them. The runs have a frozen core, and on our test molecules r²SCAN's 2p shifts of Al, Si, P and S were on average 6 to 7% larger than all-electron PySCF's, by up to 0.6 eV, and some metals' were off by as large a share or more. A small shift whose initial- and final-state parts nearly cancel can be off by a larger one. A member with unlike atoms of an element gives the sort that its note names. Unless the quantity names an element, that atom can be of another element from one member to the next, as the one that binds comes first. Outside metals each face has its own zero, its vacuum level, so a change of binding energy between faces includes that of their potentials, and spectra wouldn't show it as it stands. Members can differ in their site and coverage, and their own records have the known errors."], "members": [{"member": "MeCHO", "note": "1s of C in C2H4O, bonded to H, O and C, and to C of the surface; its sort is unchecked against measurements", "r²SCAN": 291.25, "HSE06": 291.31, "PBEsol": 291.23}, {"member": "acetone", "note": "1s of C in C3H6O, bonded to O and 2 C, and to C of the surface; its sort is unchecked against measurements", "r²SCAN": 291.92, "HSE06": 292.01, "PBEsol": 291.96}, {"member": "butanal", "note": "1s of C in C4H8O, bonded to H, O and C, and to C of the surface; its sort is unchecked against measurements", "r²SCAN": 291.03, "HSE06": 291.1, "PBEsol": 291.02}, {"member": "benzaldehyde", "note": "1s of C in C7H6O, bonded to H, O and C, and to C of the surface; its sort is unchecked against measurements", "r²SCAN": 291.16, "HSE06": 291.23, "PBEsol": 291.14}], "agreement": {"margin": 0.1, "all methods": {"on_each_member's_sign": {"agree": 4, "disagree": 0}, "on_each_pair's_order": {"agree": 5, "disagree": 0, "too_close_to_tell": 1}}, "HSE06 against r²SCAN": {"on_each_member's_sign": {"agree": 4, "disagree": 0}, "on_each_pair's_order": {"agree": 5, "disagree": 0, "too_close_to_tell": 1}, "mean_difference": 0.0725, "mean_absolute_difference_as_percent_of_the_mean_size": 0.0, "mean_absolute_difference_in_changes_between_members_as_percent_of_their_mean_size": 3.3}, "PBEsol against r²SCAN": {"on_each_member's_sign": {"agree": 4, "disagree": 0}, "on_each_pair's_order": {"agree": 5, "disagree": 0, "too_close_to_tell": 1}, "mean_difference": -0.0025, "mean_absolute_difference_as_percent_of_the_mean_size": 0.0, "mean_absolute_difference_in_changes_between_members_as_percent_of_their_mean_size": 6.9}}}, {"quantity": "shift from the substrate's own line, of a surface atom that the species has changed, in eV", "methods_and_checks": ["Plane-wave PAW DFT in VASP 6.6.1, as the difference of total energies with and without a core hole, corrected on a surface for the hole's periodic images. Each functional takes the same structure, which r²SCAN+rVV10 in our DFT code relaxed, mostly from a learned potential's proposal. Each element's binding energies are tied to one measured line, so the functionals' agreement on their size shows little, and it's their changes between members that test them. The runs have a frozen core, and on our test molecules r²SCAN's 2p shifts of Al, Si, P and S were on average 6 to 7% larger than all-electron PySCF's, by up to 0.6 eV, and some metals' were off by as large a share or more. A small shift whose initial- and final-state parts nearly cancel can be off by a larger one. A member with unlike atoms of an element gives the sort that its note names. Unless the quantity names an element, that atom can be of another element from one member to the next, as the one that binds comes first. Outside metals each face has its own zero, its vacuum level, so a change of binding energy between faces includes that of their potentials, and spectra wouldn't show it as it stands. Members can differ in their site and coverage, and their own records have the known errors."], "members": [{"member": "MeCHO", "note": "2p3/2 of surface Si bonded to 2 O and C, and to O of the species; its sort is unchecked against measurements", "r²SCAN": -1.08, "HSE06": -1.08, "PBEsol": -1.0}, {"member": "acetone", "note": "2p3/2 of surface Si bonded to 3 O, and to O of the species; its sort is unchecked against measurements", "r²SCAN": -0.29, "HSE06": -0.27, "PBEsol": -0.26}, {"member": "butanal", "note": "2p3/2 of surface Si bonded to 2 O and C, and to O of the species; its sort is unchecked against measurements", "r²SCAN": -1.11, "HSE06": -1.1, "PBEsol": -1.02}, {"member": "benzaldehyde", "note": "2p3/2 of surface Si bonded to 2 O and C, and to O of the species; its sort is unchecked against measurements", "r²SCAN": -1.09, "HSE06": -1.08, "PBEsol": -1.0}], "agreement": {"margin": 0.1, "all methods": {"on_each_member's_sign": {"agree": 4, "disagree": 0}, "on_each_pair's_order": {"agree": 3, "disagree": 0, "too_close_to_tell": 3}}, "HSE06 against r²SCAN": {"on_each_member's_sign": {"agree": 4, "disagree": 0}, "on_each_pair's_order": {"agree": 3, "disagree": 0, "too_close_to_tell": 3}, "mean_difference": 0.01, "mean_absolute_difference_as_percent_of_the_mean_size": 1.1, "mean_absolute_difference_in_changes_between_members_as_percent_of_their_mean_size": 2.4}, "PBEsol against r²SCAN": {"on_each_member's_sign": {"agree": 4, "disagree": 0}, "on_each_pair's_order": {"agree": 3, "disagree": 0, "too_close_to_tell": 3}, "mean_difference": 0.0725, "mean_absolute_difference_as_percent_of_the_mean_size": 8.1, "mean_absolute_difference_in_changes_between_members_as_percent_of_their_mean_size": 7.7}}}]}